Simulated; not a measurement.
{"formula": "Sc3Zr3MnAs2", "space_group": "P-62m", "property": "electric field gradients and quadrupole couplings", "method": {"name": "r²SCAN", "program": "dft", "known_error": "In our tests on 74 crystals, none a known magnet or with a U, 83 quadrupole couplings lay typically 10% from the measured ones, but small ones can be far off, and in four salts with nearly degenerate d orbitals Fe's Mössbauer splittings were mostly 1.6 to 3 times too large."}, "notes": ["The gradients are for atoms at rest. Vzz is the tensor's principal value of largest size. A coupling is the size of eQVzz/h, for the isotope's tabulated quadrupole moment Q (Stone, IAEA, INDC(NDS)-0833, 2021).", "The remaining notes are on the crystal's structure and ground state.", "r²SCAN can give a metal moments that are too large, or that the real one lacks, and can choose the wrong order."], "caution": "Some of these results are doubtful; see the notes after them.", "structure": {"cell": {"a": 7.382, "c": 3.889}, "sites": [["Sc", "3f", 0.4102, 0, 0], ["Zr", "3g", 0.7561, 0, 0.5], ["Mn", "1a", 0, 0, 0], ["As", "2d", "1/3", "2/3", 0.5]], "relaxed_in": "r²SCAN", "starting_structure": "a calculated one from the Open Quantum Materials Database"}, "values": {"sites": {"Sc": {"Vzz_1e21_V_per_m2": -3.72, "asymmetry": 0.05, "isotope": "45Sc", "quadrupole_coupling_size_MHz": 19.8, "highest_NQR_line_MHz": 4.24}, "Zr": {"Vzz_1e21_V_per_m2": 2.82, "asymmetry": 0.06, "isotope": "91Zr", "quadrupole_coupling_size_MHz": 12.0, "highest_NQR_line_MHz": 3.6}, "Mn": {"Vzz_1e21_V_per_m2": -1.09, "asymmetry": 0.16, "isotope": "55Mn", "quadrupole_coupling_size_MHz": 8.67, "highest_NQR_line_MHz": 2.59}, "As": {"Vzz_1e21_V_per_m2": 1.56, "asymmetry": 0.49, "Vzz_axis": "along c", "isotope": "75As", "quadrupole_coupling_size_MHz": 11.8, "highest_NQR_line_MHz": 6.1}}}, "ground_state": {"method": "r²SCAN", "program": "dft", "energy_above_hull_meV_per_atom": 76, "magnetic_order": "antiferromagnetic"}, "notes_on_the_results": {"notes": ["By Löwdin's projections, As's p orbital along the axis of Vzz holds 1.37 electrons, and the two across it 1.36 each on average. These counts move charge from anions to cations, so they compare only between sites with like neighbours, and to about 0.03 electron. In our tests an imbalance of under 0.2 electron followed the gradient poorly.", "At Sc, Zr and Mn, a coarser mesh of k-points may change the gradient by up to a quarter, or by 0.04 × 10²¹ V/m² where it is small.", "The gradients are those of the magnetic state, whose order, uneven filling of the orbitals or slight distortion can give a site a gradient or an asymmetry that the structure's symmetry forbids. Where it makes a site's atoms differ, the largest is given. Vzz runs from −3.72 to −3.56 at Sc and from +2.56 to +2.82 at Zr. An NQR line leaves out the hyperfine field of that order, which would split it.", "The remaining notes are on the crystal's structure and ground state.", "In its magnetic order, a distortion shifts atoms by up to 0.01 Å, which is averaged out in the structure that is given."]}, "run_times": {"this_property": ["r²SCAN single point with electric field gradients, 2 runs (18 atoms, spin-polarised): 1.7 min (240 k-points) and 3.0 min (520 k-points) on 16 vCPUs (AMD EPYC).", "r²SCAN single point (18 atoms, 312 k-points, spin-polarised): 2.7 min on 16 vCPUs (AMD EPYC).", "Together these used 2.0 vCPU-hours."]}}